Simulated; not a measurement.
{"formula": "La6GeAs2Te3", "space_group": "C2/m", "property": "Bader charges", "method": {"name": "r²SCAN+rVV10, with Bader's analysis of the density", "program": "our DFT code", "known_error": "In our tests on over 100 crystals, our DFT code's and VASP's mean charges of an element differed by 0.01 e in the median, and by about 0.3 e at most, in perchlorates, where our DFT code's match a calculation with all the electrons."}, "notes": ["Sites are numbered by element in the order of the structure's list, and are given only where an element's atoms differ by 0.05 e or more.", "A Bader charge is not an oxidation state: in a salt it's usually smaller, and in an alloy it also counts how the atoms share the space.", "Our own script averages the atoms' charges, and gives any maximum of the density on a bond between two like atoms of a non-metal or metalloid to those atoms.", "Electrons between the atoms, as in an electride, count as an atom's unless the density has a maximum there.", "The values leave out spin–orbit coupling."], "values": {"mean_charges_e": {"La": 1.59, "Ge": -1.91, "As": -1.78, "Te": -1.34}, "charges_of_unlike_sites_e": {"La1": 1.58, "La2": 1.61, "La3": 1.56}, "mean_basin_volumes_Å3": {"La": 24.0, "Ge": 37.1, "As": 36.2, "Te": 42.8}}, "structure": {"cell": {"a": 19.64, "b": 4.448, "c": 9.03, "beta": 104.57}, "sites": [["La", "4i", 0.1601, 0, 0.096], ["La", "4i", 0.1721, 0, 0.5692], ["La", "4i", 0.4951, 0, 0.7654], ["Ge", "2a", 0, 0, 0], ["As", "4i", 0.3326, 0, 0.6652], ["Te", "2c", 0, 0, 0.5], ["Te", "4i", 0.3325, 0, 0.1673]], "relaxed_in": "r²SCAN+rVV10", "starting_structure": "a calculated one from the Alexandria database"}, "ground_state": {"method": "r²SCAN+rVV10", "program": "our DFT code", "energy_above_hull_meV_per_atom": 1, "magnetic_order": "none"}, "run_times": {"this_property": ["Our DFT code, r²SCAN+rVV10 single point with Bader charges (12 atoms, 270 k-points): 35 s on 16 vCPUs (AMD EPYC)."]}}